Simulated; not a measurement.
{"formula": "Eu2Zn2P3", "space_group": "C2/m", "property": "optical response and colour of a metal", "method": {"name": "r²SCAN", "program": "dft", "known_error": "In our tests on 21 metals, its reflectance near 633 nm missed the measured one by 4 percentage points in the median, but by 19 to 28 in copper, TiN and AuAl₂, and in an earlier test by 38 in VN."}, "notes": ["The spectrum is that of independent particles, without local fields or spin–orbit coupling. The free electrons' damping isn't calculated, but taken as 0.1 eV. The transitions between bands are smeared by 0.1 eV, and their lifetimes, which would smooth peaks and dips, are left out.", "A reflectance is a flat surface's at normal incidence, and the colour is that of its mirror reflection in daylight. They and ε are means over polarisations. The film is free-standing and has that mean ε, and the sunlight is AM1.5G. The sphere is far smaller than the wavelength, and a value for a range is a mean over photon energy.", "These are the figures of the magnetic order that is given, and can change much with that order. The plasma energy and colour can be far off if the moments are false. r²SCAN misplaces the f levels of Eu, so the transitions from or to them are unreliable.", "The remaining notes are on the crystal's structure and ground state.", "r²SCAN can make the volume of a compound of divalent Eu 5% too small.", "r²SCAN can choose the wrong magnetic order in a metal."], "caution": "The crystal's structure or ground state is in some doubt; see the notes after the results.", "values": {"unscreened_plasma_energy_of_free_electrons_eV": null, "polarisation_of_plasmon_and_onset": "none, as they are those of the mean ε", "lowest_plasmon_eV": null, "interband_onset_eV": null, "reflectance_percent": {"450 nm": 38, "550 nm": 35, "633 nm": 33, "650 nm": 32}, "permittivity_at_633_nm": {"ε1": 12, "ε2": 4.9}, "interband_ε2": {"0.5 eV": 17, "0.75 eV": 12, "1 eV": 8.2, "1.25 eV": 5.3, "1.5 eV": 4.8, "2 eV": 5.1, "3 eV": 10, "5 eV": 12}, "colour_CIELAB": {"L*": 66, "a*": -1, "b*": -4, "C*": 4}, "sunlight_absorbed_by_an_opaque_piece_percent": 66, "daylight_through_a_10_nm_film_percent": 45, "width_of_hyperbolic_range_eV": 0.0, "absorption_of_a_small_sphere_in_water_um2_per_um3": {"400 to 700 nm": 7.1, "700 to 1350 nm": 4.4}, "mean_interband_ε2_from_800_to_2500_nm": 9.0}, "structure": {"cell": {"a": 15.428, "b": 4.095, "c": 11.436, "beta": 126.58}, "sites": [["Eu", "4i", 0.1068, 0, 0.4502], ["Eu", "4i", 0.2299, 0, 0.8332], ["Zn", "4i", 0.0906, 0, 0.1527], ["Zn", "4i", 0.4567, 0, 0.1828], ["P", "4i", 0.1117, 0, 0.9599], ["P", "4i", 0.3483, 0, 0.7026], ["P", "4i", 0.4274, 0, 0.38]], "relaxed_in": "r²SCAN", "starting_structure": "a measured one from the Crystallography Open Database"}, "ground_state": {"method": "r²SCAN", "program": "dft", "energy_above_hull_meV_per_atom": 0, "magnetic_order": "ferromagnetic"}, "notes_on_the_results": {"notes": ["In this method it is a semimetal, whose few free carriers depend on how the Fermi level is smeared. Their plasma energy comes out about 0.9 eV (1.3 along b, 0.8 nearly perpendicular to the ab plane and 0.6 at 5° from a), which is too rough to count as a value, and the plasmon gets none either.", "Up to 8 eV, the mean ε₂ of the transitions between bands has a local peak of 14 at 4.5 eV. It is already over 1 at 0.3 eV, the lowest energy that is looked at, so no onset is given.", "At 633 nm, depending on the polarisation, the reflectance runs from 30 to 35%, a contrast of 5 points.", "Between 0.5 and 5 eV, a small sphere of it in water absorbs with its most prominent peak at 1.06 eV, where its cross-section for each volume is 5.2 μm² per μm³ and ε is 5.5 + 7.2i for the polarisation that absorbs most. By 5 eV that cross-section has risen further, to 41. The sphere's plasmon needs ε₁ near −3.5 and a small ε₂.", "From 4.75 eV to 5.54 eV, ε₁ is negative for one polarisation and positive for another, and that is the widest of several such stretches. But to count as hyperbolic it has to be larger in size than ε₂ in both, and no such range is 0.05 eV wide. Within that stretch it comes nearest at 5.15 eV, where ε is −1.9 + 10i along b and 2.0 + 11i at 18° from a.", "The remaining notes are on the crystal's structure and ground state.", "r²SCAN puts europium's filled 4f states too high, which often closes a gap, and then makes its magnetic order unreliable. In that functional the crystal's electrons nearly fill whole bands, so the real one may well be a semiconductor."]}, "run_times": {"this_property": ["r²SCAN single point with independent-particle optics (14 atoms, 300 k-points, 131 empty bands, spin-polarised): 3.1 h on 16 vCPUs (AMD EPYC)."]}}